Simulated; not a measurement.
{"material": "amorphous Ge₀.₈Ti₀.₂O₂ on Si", "family": "amorphous insulators on silicon, germanium and other cubic channels", "design": {"channel": "Si", "host": "Ge", "guest": "Ti", "share": 0.2, "nitrogen": 0}, "what": "one cell of amorphous Ge₀.₈Ti₀.₂O₂", "formula": "Ti7Ge28O70", "method": "Quenched from the melt with the learned potential PET-MAD, which also gave the vibrations, and relaxed with its cell in r²SCAN (our DFT code). The gap with vibrations is from one snapshot, so its difference from the gap at rest is noisy. A gap is at Γ. It passes over one filled level for every 20 anions, and up to as many empty ones that are spread over fewer than ten atoms. The optical permittivity is from r²SCAN in VASP.", "check_against_measurements": {"summary": "This method failed its check, against internal photoemission from one group on 12 channels and photoemission from seven groups on silicon. Between channels, a change in the insulator's conduction edge over the channel's valence edge was 0.68 eV off (root mean square), where 0.5 was allowed and predicting no change gives 0.70. A change of insulator was 0.69 eV off for electrons, against 0.64, and 0.87 for holes, against 0.92. Without silica, both were about twice as far off as predicting no change. Against internal photoemission, the conduction edges of insulators other than silica lay 0.5 eV too low on silicon, on average, and 0.5 eV too high on germanium. Barriers for holes were 0.7 eV too high on average, and Al₂O₃'s and HfO₂'s on silicon 0.9 to 2.3 eV too high. Nine of the alloy channels weren't compared, SiGe among them. The channel's gap, which the barrier for electrons subtracts, is unchecked, as are the density, the permittivity and the bonds.", "properties": {}}, "caveats": ["By our own rule, a cell is partly crystallised if its cations' strongest Bragg peak is over half a perfect crystal's. Glassy ones have 0.15 to 0.4 of it, and some lie between.", "The hybrid's gaps of these glasses can miss those of real films by about 2 eV either way. Silica's is 9.9 eV against a measured 8.9 (Afanas'ev and Stesmans, 2000)."], "quench_ps": 15.0, "partly_crystallised": false, "density_g_cm3": 3.504, "optical_permittivity_zz": 2.872, "gap_ev": {"r2scan": 4.165, "hse06": 5.394, "dielectric_dependent_pbe0": 7.202, "dielectric_dependent_pbe0_with_vibrations": 6.89}, "cations": {"Ge": {"anions_around": 4.036, "median_bond_angstrom": 1.747}, "Ti": {"anions_around": 5.0, "median_bond_angstrom": 1.848}}, "largest_force_left_ev_angstrom": 0.031, "structure_from_learned_potential": {"lattice_angstrom": [[11.831, 0.0, 0.0], [0.0, 11.831, 0.0], [0.0, 0.0, 11.831]], "sites_fractional": [["O", 0.4756, 0.7301, 0.954], ["O", 0.0981, 0.1923, 0.6514], ["O", 0.3158, 0.931, 0.3794], ["O", 0.4357, 0.0346, 0.1843], ["O", 0.0098, 0.3785, 0.7663], ["O", 0.0255, 0.9935, 0.0267], ["Ge", 0.1736, 0.5605, 0.0575], ["Ge", 0.6446, 0.6453, 0.3186], ["Ge", 0.4003, 0.707, 0.0776], ["Ge", 0.4359, 0.2376, 0.8108], ["Ge", 0.4406, 0.8395, 0.8609], ["Ge", 0.2775, 0.0634, 0.435], ["Ge", 0.7687, 0.171, 0.4881], ["O", 0.5151, 0.2718, 0.6938], ["O", 0.3477, 0.5564, 0.5207], ["O", 0.0382, 0.6138, 0.7358], ["Ge", 0.9994, 0.03, 0.4055], ["O", 0.663, 0.4447, 0.7631], ["O", 0.7693, 0.8898, 0.4116], ["Ge", 0.7368, 0.4484, 0.8901], ["O", 0.3701, 0.8046, 0.1835], ["O", 0.8818, 0.4911, 0.3464], ["Ti", 0.8785, 0.7863, 0.4132], ["Ge", 0.5793, 0.5029, 0.1322], ["O", 0.7789, 0.4774, 0.5675], ["O", 0.8578, 0.532, 0.8747], ["O", 0.6146, 0.9716, 0.0322], ["O", 0.6644, 0.5114, 0.2531], ["O", 0.7254, 0.7183, 0.9685], ["O", 0.7875, 0.3397, 0.1612], ["Ti", 0.735, 0.6291, 0.5896], ["Ge", 0.4773, 0.2989, 0.0447], ["O", 0.3433, 0.1618, 0.3455], ["Ge", 0.0821, 0.9937, 0.1626], ["O", 0.9122, 0.7339, 0.2683], ["O", 0.2726, 0.6606, 0.0173], ["O", 0.1122, 0.8541, 0.2071], ["O", 0.708, 0.0445, 0.2396], ["Ge", 0.6615, 0.9756, 0.3602], ["O", 0.8958, 0.0948, 0.4881], ["O", 0.7388, 0.6719, 0.4323], ["O", 0.4935, 0.1248, 0.8848], ["O", 0.3181, 0.0896, 0.5743], ["Ge", 0.4926, 0.55, 0.5016], ["O", 0.2386, 0.4444, 0.1192], ["O", 0.1297, 0.8059, 0.6341], ["O", 0.1314, 0.0818, 0.4423], ["Ge", 0.0702, 0.3356, 0.6384], ["O", 0.7351, 0.2428, 0.6133], ["O", 0.3929, 0.9415, 0.959], ["Ge", 0.7418, 0.9998, 0.1033], ["O", 0.0861, 0.831, 0.8667], ["O", 0.3251, 0.8093, 0.7723], ["Ti", 0.4818, 0.0478, 0.02], ["O", 0.6019, 0.2161, 0.063], ["O", 0.1065, 0.6128, 0.1814], ["O", 0.7884, 0.2886, 0.3994], ["O", 0.8459, 0.5694, 0.1233], ["O", 0.5831, 0.6239, 0.5962], ["O", 0.983, 0.3573, 0.5212], ["Ge", 0.1562, 0.3831, 0.2282], ["O", 0.3756, 0.1935, 0.0735], ["O", 0.8123, 0.1175, 0.0481], ["O", 0.5512, 0.4153, 0.5178], ["O", 0.2012, 0.432, 0.3606], ["O", 0.651, 0.0859, 0.4583], ["Ge", 0.2257, 0.1261, 0.6853], ["Ge", 0.8567, 0.4041, 0.4621], ["Ge", 0.185, 0.8602, 0.7613], ["Ti", 0.7975, 0.7184, 0.1035], ["O", 0.8303, 0.8841, 0.092], ["O", 0.9672, 0.7417, 0.0438], ["Ge", 0.8795, 0.4494, 0.2032], ["Ti", 0.7156, 0.7989, 0.837], ["O", 0.2945, 0.2191, 0.7768], ["Ge", 0.2149, 0.4992, 0.4907], ["O", 0.6841, 0.7371, 0.2099], ["Ge", 0.9977, 0.5105, 0.8316], ["O", 0.0874, 0.519, 0.9472], ["O", 0.1832, 0.2414, 0.21], ["O", 0.5428, 0.8903, 0.3438], ["Ge", 0.415, 0.9143, 0.2696], ["O", 0.1151, 0.6083, 0.4987], ["O", 0.1881, 0.0067, 0.7604], ["Ge", 0.0315, 0.7373, 0.1803], ["O", 0.489, 0.6162, 0.1495], ["O", 0.4467, 0.3499, 0.9107], ["O", 0.5104, 0.6306, 0.3779], ["O", 0.842, 0.8876, 0.8568], ["O", 0.9941, 0.8843, 0.4316], ["O", 0.5743, 0.8592, 0.8003], ["Ti", 0.965, 0.8743, 0.9517], ["O", 0.2226, 0.0331, 0.1604], ["O", 0.7792, 0.3103, 0.9213], ["O", 0.196, 0.4058, 0.6044], ["Ge", 0.7491, 0.2493, 0.0519], ["Ge", 0.3022, 0.1507, 0.2013], ["Ge", 0.0494, 0.6848, 0.6078], ["O", 0.9854, 0.0535, 0.2586], ["O", 0.7524, 0.7075, 0.7203], ["O", 0.0151, 0.3931, 0.1832], ["O", 0.4831, 0.393, 0.1545], ["O", 0.9118, 0.7038, 0.5504], ["O", 0.6409, 0.4845, 0.9993], ["Ti", 0.6302, 0.3547, 0.6399]]}, "structure_after_r2scan": {"lattice_angstrom": [[11.509, 0.124, -0.026], [0.124, 12.356, -0.257], [-0.026, -0.257, 11.633]], "sites_fractional": [["O", 0.4749, 0.7353, 0.9469], ["O", 0.0931, 0.1951, 0.656], ["O", 0.3116, 0.9384, 0.3729], ["O", 0.4375, 0.0337, 0.1824], ["O", 0.009, 0.3884, 0.7551], ["O", 0.0257, 0.988, 0.0232], ["Ge", 0.1761, 0.5623, 0.0581], ["Ge", 0.641, 0.649, 0.3187], ["Ge", 0.3996, 0.7072, 0.0702], ["Ge", 0.4306, 0.2262, 0.8148], ["Ge", 0.4448, 0.8432, 0.858], ["Ge", 0.2772, 0.066, 0.4363], ["Ge", 0.7591, 0.1799, 0.4839], ["O", 0.4896, 0.2685, 0.6888], ["O", 0.3429, 0.5613, 0.5332], ["O", 0.0192, 0.6221, 0.7482], ["Ge", 0.9938, 0.0321, 0.4084], ["O", 0.651, 0.4341, 0.764], ["O", 0.7606, 0.8919, 0.4267], ["Ge", 0.7319, 0.4346, 0.8904], ["O", 0.3725, 0.808, 0.176], ["O", 0.886, 0.4854, 0.3462], ["Ti", 0.8784, 0.7961, 0.421], ["Ge", 0.5725, 0.5005, 0.1336], ["O", 0.7919, 0.4858, 0.5658], ["O", 0.8501, 0.5191, 0.8813], ["O", 0.6261, 0.9793, 0.0292], ["O", 0.6643, 0.5178, 0.2526], ["O", 0.7287, 0.7193, 0.9711], ["O", 0.796, 0.3485, 0.1532], ["Ti", 0.7429, 0.6285, 0.586], ["Ge", 0.4805, 0.2946, 0.0524], ["O", 0.3415, 0.1617, 0.351], ["Ge", 0.0807, 0.9916, 0.1621], ["O", 0.9164, 0.7442, 0.2717], ["O", 0.2697, 0.6593, 0.0103], ["O", 0.1184, 0.8599, 0.206], ["O", 0.7187, 0.041, 0.2476], ["Ge", 0.6602, 0.9796, 0.3648], ["O", 0.8861, 0.1003, 0.4884], ["O", 0.7401, 0.6767, 0.431], ["O", 0.5047, 0.1233, 0.8834], ["O", 0.3188, 0.0874, 0.5795], ["Ge", 0.4912, 0.5544, 0.5046], ["O", 0.2492, 0.4518, 0.1144], ["O", 0.1364, 0.7853, 0.6297], ["O", 0.1271, 0.0866, 0.4441], ["Ge", 0.0734, 0.3314, 0.6311], ["O", 0.7241, 0.251, 0.6125], ["O", 0.3969, 0.9474, 0.9548], ["Ge", 0.7552, 0.0038, 0.1063], ["O", 0.0953, 0.8285, 0.8655], ["O", 0.3318, 0.8225, 0.7599], ["Ti", 0.4879, 0.05, 0.0183], ["O", 0.6094, 0.2168, 0.0722], ["O", 0.1169, 0.623, 0.1872], ["O", 0.7791, 0.2913, 0.3968], ["O", 0.8493, 0.5764, 0.1272], ["O", 0.5863, 0.6235, 0.5993], ["O", 0.9857, 0.3432, 0.5095], ["Ge", 0.1677, 0.3897, 0.2206], ["O", 0.3834, 0.1896, 0.0785], ["O", 0.8238, 0.1195, 0.0569], ["O", 0.5431, 0.4207, 0.5181], ["O", 0.2167, 0.4379, 0.3553], ["O", 0.6407, 0.0947, 0.4568], ["Ge", 0.2156, 0.1172, 0.6886], ["Ge", 0.8574, 0.401, 0.4575], ["Ge", 0.1842, 0.8596, 0.7522], ["Ti", 0.8008, 0.7195, 0.1081], ["O", 0.8369, 0.8841, 0.0955], ["O", 0.9748, 0.7397, 0.0441], ["Ge", 0.8844, 0.4574, 0.1976], ["Ti", 0.7211, 0.7929, 0.8386], ["O", 0.2856, 0.1916, 0.7981], ["Ge", 0.2174, 0.4908, 0.4955], ["O", 0.6789, 0.7357, 0.2106], ["Ge", 0.9927, 0.5116, 0.8313], ["O", 0.0882, 0.5165, 0.9465], ["O", 0.1907, 0.2523, 0.2039], ["O", 0.5428, 0.8959, 0.34], ["Ge", 0.4137, 0.9183, 0.262], ["O", 0.0991, 0.5812, 0.512], ["O", 0.1596, 0.9973, 0.7344], ["Ge", 0.0404, 0.7441, 0.1834], ["O", 0.4809, 0.6129, 0.1426], ["O", 0.443, 0.3369, 0.9166], ["O", 0.5041, 0.6301, 0.38], ["O", 0.8457, 0.8814, 0.8556], ["O", 0.9924, 0.8943, 0.4388], ["O", 0.581, 0.857, 0.797], ["Ti", 0.9685, 0.8662, 0.9533], ["O", 0.2187, 0.0417, 0.1611], ["O", 0.7758, 0.3009, 0.9166], ["O", 0.2056, 0.3907, 0.5973], ["Ge", 0.7578, 0.2471, 0.0521], ["Ge", 0.3026, 0.1523, 0.2034], ["Ge", 0.0456, 0.6755, 0.6155], ["O", 0.9778, 0.0479, 0.2592], ["O", 0.7623, 0.6967, 0.726], ["O", 0.0259, 0.4093, 0.1698], ["O", 0.483, 0.3924, 0.1617], ["O", 0.9113, 0.7123, 0.5524], ["O", 0.6348, 0.4789, 0.9991], ["Ti", 0.6069, 0.35, 0.6411]]}, "run_times": ["r²SCAN and HSE06 on the channel's crystal in our DFT code (8 atoms): 26 s on 16 vCPUs (Intel Xeon).", "melt, quench and vibrations of the glass with PET-MAD, 6 runs (105 atoms): 831 to 1,770 s each on 4 vCPUs (Intel Xeon).", "r²SCAN relaxation of the glass in our DFT code, 6 runs (105 atoms): 227 to 705 s each on 16 vCPUs (Intel Xeon).", "levels of the glass in our DFT code, once with HSE06 and twice with dielectric-dependent PBE0, 6 runs (105 atoms): 500 to 830 s each on 16 vCPUs (AMD EPYC, Intel Xeon).", "melt and quench of the insulator on the channel with PET-MAD, 10 runs (224 atoms): 664 to 1,616 s each on 16 vCPUs (AMD EPYC, Intel Xeon).", "r²SCAN relaxation of the stack in our DFT code, 10 runs (224 atoms): 212 to 462 s each on 16 vCPUs (Intel Xeon)."]}